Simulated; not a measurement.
{"formula": "Y6RuO12", "space_group": "R-3", "property": "lattice thermal conductivity", "of": {"temperature_K": 300}, "method": {"name": "the phonons' Boltzmann equation with three-phonon, four-phonon and isotope scattering but none by electrons or spins, and wave-like tunnelling between branches, on forces from r²SCAN", "program": "The DFT code, phono3py 4.13 and FourPhonon 1.3, with our own scripts for the force constants", "known_error": "In our test of r²SCAN near 300 K on 44 crystals that are bonded in three dimensions, it lay typically 13% above single crystals' measured values and 50% above polycrystals', and one in ten was off by a factor of 2. None of those was a metal or a magnet, or held hydrogen."}, "notes": ["The crystal is taken as perfectly ordered, and any mixing of its elements on one kind of site, as in a solid solution, would usually lower the conductivity, and greatly if their masses differ widely.", "The conductivity is a mean over directions, for the perfect lattice as it is at 0 K, whether or not that survives to this temperature.", "The force constants were fitted to the forces in 74 randomly displaced supercells, without the long-range forces of Born charges, which need a gap.", "In r²SCAN the crystal has no gap, or one of under 0.1 eV. Heat that electrons carry, which is most of a good metal's, is left out, and so is their scattering of phonons. In our test, InAs, InSb and black phosphorus, whose calculated gaps are under 0.1 eV, came within 13% of their measured conductivities. Cu, TiC and θ-TaN came within 15% of the lattice's part in published calculations that have that scattering, but W was 4 times as high. Al was about 2 to 3.5 times as high as published even without it. TiN, HfN, TaC and NbC, which were checked for their high values, were 4 to 9 times as high as published lattice parts.", "The strongest bonds set the cubic forces' share, which says little of a loosely held atom.", "The carriers' medians are weighted by the heat that each mode carries, and that of the free path needn't be the product of the other two. These medians follow whichever modes still carry the heat, so more scattering can raise them.", "Branches are counted from the lowest at each wavevector.", "The phonons' mesh has 375 wavevectors, and a listed mode's share of the heat is that of all its equivalent wavevectors together. The modes nearest Γ also stand for the longer waves that the mesh misses, so their shares, and those of the lowest frequencies, depend on the mesh.", "Tunnelling between branches is in the conductivity, and is left out of the shares of the heat and of the medians.", "The grains' walls are taken to scatter every phonon. The values by axis within one grain have the bulk crystal's tunnelling.", "An element's sites are numbered in the order in which the structure lists them.", "The heat capacity and the diffusivity too are the vibrations' alone.", "The supercells' electrons are smeared by 0.2 eV, which weakens any anomaly that comes from the Fermi surface.", "Wavevectors q are in the reciprocal axes of the conventional cell.", "The remaining notes are on the crystal's structure and ground state.", "r²SCAN can choose the wrong magnetic order, or give one to a crystal that really has none."], "caution": "The crystal's structure or ground state is in some doubt; see the notes after the results.", "structure": {"cell": {"a": 9.736, "c": 9.324}, "sites": [["Y", "18f", 0.0433, 0.2555, 0.6446], ["Ru", "3a", 0, 0, 0], ["O", "18f", 0.0328, 0.2241, 0.401], ["O", "18f", 0.0406, 0.1848, 0.889]], "relaxed_in": "r²SCAN", "starting_structure": "a calculated one from the Alexandria database"}, "values": {"conductivity_W_per_m_K": 3.3, "conductivity_by_axis_W_per_m_K": {"a": 3.1, "b": 3.1, "c": 3.8}, "isotopically_pure_conductivity_W_per_m_K": 3.4, "conductivity_in_100_nm_grains_W_per_m_K": 2.5, "conductivity_by_axis_within_one_100_nm_grain_W_per_m_K": {"a": 2.3, "b": 2.3, "c": 2.9}, "frequency_below_which_heat_is_carried_in_100_nm_grains_cm-1": {"50%": 71, "90%": 231}, "percent_of_heat_by_the_lowest_three_branches_in_100_nm_grains": 73, "lattice_thermal_diffusivity_mm2_per_s": 1.4, "isochoric_heat_capacity_MJ_per_m3_K": 2.47, "heat_carriers": {"median_free_path_nm": 31, "median_speed_km_per_s": 3.4, "median_lifetime_ps": 7.8, "percent_of_heat_capacity_that_carries_half_the_heat": 0.48}, "frequency_below_which_heat_is_carried_cm-1": {"50%": 59, "90%": 180}, "percent_of_heat_by_frequency_cm-1": {"0 to 50": 35, "50 to 100": 46, "100 to 150": 7, "150 to 200": 4, "200 to 250": 2, "250 to 300": 1, "300 to 350": 1, "over 350": 5}, "percent_of_heat_by_branch": {"1": 19, "2": 39, "3": 22, "4": 2, "5": 1, "6": 1, "7 to 57": 16}, "modes_that_carry_the_most_heat": [{"branch": 2, "at": "q = (1/5, 0, 0)", "equivalent_wavevectors": 6, "frequency_cm-1": 28, "speed_km_per_s": 3.6, "lifetime_ps": 59, "percent_of_heat": 12.6}, {"branch": 3, "at": "q = (1/5, 0, 0)", "equivalent_wavevectors": 6, "frequency_cm-1": 51, "speed_km_per_s": 6.1, "lifetime_ps": 8.4, "percent_of_heat": 5.2}, {"branch": 3, "at": "q = (0, 0, 1/5)", "equivalent_wavevectors": 2, "frequency_cm-1": 50, "speed_km_per_s": 6.7, "lifetime_ps": 16, "percent_of_heat": 4.0}, {"branch": 3, "at": "q = (0, 1/5, 1/5)", "equivalent_wavevectors": 6, "frequency_cm-1": 70, "speed_km_per_s": 5.9, "lifetime_ps": 7.9, "percent_of_heat": 3.9}, {"branch": 3, "at": "q = (1/5, 0, 1/5)", "equivalent_wavevectors": 6, "frequency_cm-1": 68, "speed_km_per_s": 5.8, "lifetime_ps": 6.6, "percent_of_heat": 3.1}, {"branch": 1, "at": "q = (0, 0, 1/5)", "equivalent_wavevectors": 2, "frequency_cm-1": 26, "speed_km_per_s": 3.6, "lifetime_ps": 37, "percent_of_heat": 2.6}, {"branch": 2, "at": "q = (0, 0, 1/5)", "equivalent_wavevectors": 2, "frequency_cm-1": 26, "speed_km_per_s": 3.6, "lifetime_ps": 37, "percent_of_heat": 2.6}, {"branch": 2, "at": "q = (1/5, 0, 1/5)", "equivalent_wavevectors": 6, "frequency_cm-1": 39, "speed_km_per_s": 3.5, "lifetime_ps": 14, "percent_of_heat": 2.5}], "heat_capacity_weighted_anharmonic_linewidth_percent_of_frequency": 2.8, "cubic_forces_at_classical_thermal_displacements_percent_of_harmonic": 16, "four_phonon_percent_of_heat_carrying_phonons_scattering": 8, "tunnelling_percent_of_conductivity": 15}, "ground_state": {"method": "r²SCAN", "program": "dft", "energy_above_hull_meV_per_atom": 14, "magnetic_order": "ferromagnetic", "kind_of_order_is_decided_in_this_method": false}, "notes_on_the_results": {"notes": ["The forces are those of the ferromagnetic state that was calculated, at 0 K. Its spins then have less symmetry than the crystal, so the fit averages the force constants over their domains, and misses the harmonic forces by 2.0%. Heat that the spins carry is left out, and so is their scattering of phonons. That scattering would lower the lattice's part, above all where the spins are disordered.", "The conductivity would be 8% higher without four-phonon scattering, and unchanged in the relaxation-time approximation.", "Our own correction for the longest sound waves, which phono3py's mesh samples poorly, gives 16% of the conductivity.", "Tunnelling isn't calculated again for the mean values without four-phonon scattering, with one isotope of each element and in grains, but is held at 0.49 W/(m K).", "By the fitted force constants, the lowest optical mode at Γ is 111 cm⁻¹, with 88% of its kinetic energy on Y and 12% on O; and the lowest mode of the waves that double the cell, at q = (0, 1/2, 1), is 71 cm⁻¹, with 76% of its kinetic energy on Y and 24% on O (15% on O2).", "A separate calculation of its harmonic spectrum, by frozen waves, found no imaginary mode at its own wavevectors.", "The remaining notes are on the crystal's structure and ground state.", "The magnetic order is undecided, since the lowest states are too close to rank with confidence.", "A distortion to a lower symmetry strains the crystal by up to 0.7% and shifts atoms by up to 0.04 Å, which is averaged out in the structure that is given.", "Without a U, the gap in r²SCAN of a compound with moments on an open d shell can be several times too narrow.", "The ground state leaves out spin–orbit coupling, which is strong on Ru, and can change or remove the moments, and with them the order and any gap."]}, "run_times": {"this_property": ["Drawing of randomly displaced supercells: 2 s on 4 vCPUs (AMD EPYC).", "r²SCAN single point, 78 runs (spin-polarised): from 41 s (57 atoms, 24 k-points) to 6.4 min (95 atoms, 36 k-points) on 16 vCPUs (AMD EPYC), summing to 2.3 h.", "phono3py and FourPhonon, phonon Boltzmann transport with three-phonon scattering and randomly sampled four-phonon processes, after a fit of force constants to given forces (19 atoms, 375 three-phonon q-points): 2.6 min on 16 vCPUs (Intel Xeon).", "Together these used 38 vCPU-hours."]}}